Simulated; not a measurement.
{"material": "amorphous SiO₂/largely crystalline HfO₂ with an oxide layer of 50% Li and 50% Nb", "family": "dipole layers between amorphous silica and largely crystalline hafnia", "design": {"dopant": "Li", "codopant": "Nb", "share": 50}, "added_cations_1e14_per_cm2": {"Li": 3.63, "Nb": 3.63}, "method": "Learned potentials made this structure. NEP89 quenched the two films, and PET-MAD relaxed them, and then, with every mass set to 25 u, melted the middle of the stack at 5000 K, held it at 3200 K for 4.5 ps, cooled it to 1400 K in 9 ps and then to 100 K, and relaxed it. r²SCAN at 500 eV (PAW, Γ point, dipole correction) then relaxed it for up to 12 steps, towards 0.12 eV/Å. Atoms tagged 0 stayed where the potentials put them, and those tagged 2 moved as one body. The undoped stacks' and crystalline oxides' values were calculated beforehand in the DFT code, with the same PAW files. A threshold shift is the vacuum step of a blank, which is the same stack with a layer of HfO₂, less this stack's.", "check_against_measurements": "This method missed its check: for six elements, differences between mean shifts were 0.32 V off, where 0.25 was allowed and predicting no change gives 0.44. That supports a large change's direction, and not its size. The other quantities are unchecked. No measured shift was compared for Li. No measured shift was compared for Nb.", "limits": "There is no silicon channel, gate metal or fixed charge, and the layer was put at the interface by hand. The potentials have no explicit long-range electrostatics. PET-MAD's energies favour large dipoles more than r²SCAN's do, so it probably exaggerates differences between layers. The slab's free faces can set its gap. The melt's height is fixed by an assumed volume for each oxide, which the added thickness mostly repeats.", "note": "This is one small glass. Its step scatters from glass to glass by 0.6 to 1.2 V, depending on the layer, so only the mean of many is a prediction. A state's shares are as the DFT code divides it among the atoms, and another division would give other shares.", "zero_of_the_shifts": "The blank only adds HfO₂ to HfO₂, which should shift nothing, yet its vacuum step lies 0.26 ± 0.05 V from that of the stack with no layer, for an unknown cause. So the zero of these shifts is unsure by about that much, and those from the blank were mostly more negative than the measured ones.", "threshold_shift_of_all_cells_V": {"mean": -0.575, "standard_error": 0.079, "cells": 125, "mean_from_the_stack_with_no_layer": -0.315}, "r2SCAN": {"vacuum_step_hafnia_less_silica_eV": 0.599, "slab_gap_eV": 3.291, "highest_filled_state_shares": {"Si": 0.0, "O": 0.95, "Hf": 0.05, "Nb": 0.0, "Li": 0.0}, "lowest_empty_state_shares": {"Si": 0.01, "O": 0.31, "Hf": 0.04, "Nb": 0.63, "Li": 0.0}, "threshold_shift_V": -2.431, "largest_force_left_eV_per_angstrom": 0.112, "dopants": {"Li": {"effective_coordination_number": 3.53, "oxygen_bond_angstrom": 1.998, "share_of_its_oxygens_on_Si": 0.47, "share_of_its_oxygens_on_Hf": 0.73}, "Nb": {"effective_coordination_number": 4.38, "oxygen_bond_angstrom": 1.888, "share_of_its_oxygens_on_Si": 0.37, "share_of_its_oxygens_on_Hf": 0.58}}, "Si_O_Si_bridges": 40, "oxygens_on_one_Si": 16, "O_O_bonds": 0}, "structure_from_the_learned_potentials": {"cell_angstrom": [10.5, 10.5, 29.0], "elements": "Si O O O O Si O Si O O O O O O O O Si O O O O Si Si O Si Si Si Si O O O O O O O O O Si O O O Si Si O O O Si O Si Si Si Si O O Si O O O O O O O Si Si O O Si Si O Si O O Hf O O O Hf O O Hf O Hf Hf Hf O O O Hf Hf Hf O O O O O O O O O O O Hf O Hf Hf O O O Hf Hf O Hf O Hf O O O O O Hf Hf O O O O O Hf O O O O Hf Hf O Hf O O O O O O O Hf Hf O O O O O Nb Li Nb Li O Nb O O Li O Li Nb O O O", "tags": "11111001100110100000000001110111011111111100100110011011011010110000000121211111112121121212121212212222112111111121222221222111221221112222122211111111111111111111", "positions_angstrom": [[4.003, 10.307, 12.065], [6.623, 3.185, 11.561], [5.37, 10.194, 15.051], [4.883, 9.012, 12.479], [4.016, 0.061, 10.468], [8.188, 0.898, 6.967], [1.486, 5.811, 5.318], [1.056, 10.179, 11.749], [0.146, 6.929, 10.764], [5.612, 6.841, 7.315], [10.018, 4.666, 8.578], [9.177, 3.077, 11.481], [8.59, 7.279, 12.37], [2.063, 1.444, 7.938], [8.875, 9.019, 10.443], [3.98, 1.221, 5.99], [5.26, 0.381, 6.56], [0.76, 6.857, 7.634], [5.217, 0.581, 8.161], [10.128, 4.132, 6.071], [8.543, 2.496, 7.294], [6.962, 6.324, 8.113], [1.515, 7.2, 6.228], [6.756, 0.891, 6.155], [4.861, 9.972, 9.269], [1.613, 6.34, 11.214], [10.441, 2.206, 11.061], [4.012, 5.972, 18.689], [9.312, 0.175, 5.993], [2.742, 7.347, 11.714], [8.02, 4.739, 13.142], [1.476, 5.267, 12.429], [3.102, 7.544, 6.441], [0.211, 8.924, 12.29], [4.64, 1.15, 12.689], [5.374, 2.516, 14.687], [6.288, 9.434, 9.898], [1.719, 3.707, 12.708], [1.405, 10.262, 10.147], [10.455, 1.774, 9.474], [6.522, 5.553, 9.465], [4.06, 2.15, 13.835], [1.259, 4.335, 6.032], [4.125, 8.691, 8.576], [1.865, 5.506, 9.795], [7.865, 5.227, 7.248], [2.407, 1.551, 6.308], [8.719, 6.601, 14.902], [7.907, 6.307, 13.518], [0.943, 5.465, 8.455], [9.067, 4.085, 7.327], [7.759, 9.155, 9.273], [4.188, 7.482, 18.015], [0.387, 9.993, 7.857], [9.672, 8.018, 11.455], [7.856, 2.054, 13.63], [1.448, 0.438, 5.612], [0.051, 0.918, 12.018], [6.398, 6.907, 13.464], [7.754, 7.709, 8.546], [1.373, 2.994, 11.257], [8.077, 10.421, 8.312], [7.933, 3.231, 12.539], [0.616, 3.637, 15.367], [0.643, 8.482, 5.675], [5.111, 9.277, 6.236], [0.287, 9.986, 6.234], [4.492, 8.036, 7.119], [2.027, 2.975, 5.574], [0.948, 0.635, 8.859], [1.867, 4.512, 7.535], [0.67, 3.131, 13.811], [8.474, 9.778, 22.143], [6.602, 7.825, 16.22], [4.593, 9.771, 23.629], [7.136, 1.299, 16.593], [10.453, 0.593, 19.531], [6.064, 10.3, 20.114], [8.496, 3.096, 20.072], [8.934, 7.902, 19.415], [3.236, 4.793, 17.89], [1.157, 8.827, 17.285], [0.639, 1.016, 23.24], [10.407, 6.078, 16.517], [7.358, 1.029, 21.86], [8.358, 6.163, 20.113], [2.983, 1.389, 14.754], [5.89, 1.024, 23.254], [4.37, 7.132, 13.01], [3.231, 6.262, 22.149], [3.494, 9.832, 19.98], [1.784, 9.764, 23.668], [6.145, 2.223, 19.183], [4.593, 6.265, 23.631], [7.867, 9.762, 14.515], [1.785, 6.261, 23.668], [3.25, 3.387, 13.137], [7.038, 6.277, 23.682], [1.788, 2.762, 23.667], [8.998, 7.025, 17.589], [4.643, 4.521, 21.666], [0.641, 8.014, 23.245], [4.639, 1.019, 21.668], [0.64, 4.514, 23.244], [1.931, 4.21, 19.42], [10.382, 8.328, 15.846], [4.596, 2.773, 23.623], [3.009, 6.044, 19.996], [7.284, 0.219, 18.518], [5.181, 8.601, 19.611], [0.328, 4.908, 18.303], [4.474, 1.122, 19.533], [4.68, 5.461, 11.879], [9.45, 3.375, 18.249], [9.886, 1.028, 21.656], [3.278, 2.758, 20.036], [9.89, 8.023, 21.661], [4.643, 8.014, 21.671], [9.843, 9.778, 23.614], [5.89, 4.524, 23.256], [8.476, 6.277, 22.149], [9.13, 1.34, 18.281], [7.361, 8.025, 21.863], [7.039, 2.775, 23.676], [7.036, 9.775, 23.673], [8.673, 9.984, 20.005], [6.798, 4.111, 19.662], [2.829, 9.625, 16.374], [2.112, 1.014, 21.852], [9.844, 6.272, 23.622], [0.63, 2.6, 19.436], [8.474, 2.778, 22.145], [3.229, 9.765, 22.151], [0.278, 8.97, 19.084], [4.756, 8.687, 16.245], [5.54, 5.678, 19.117], [9.888, 4.526, 21.66], [2.116, 8.012, 21.859], [7.361, 4.531, 21.865], [2.112, 4.513, 21.854], [3.806, 1.714, 17.629], [9.846, 2.774, 23.616], [5.892, 8.021, 23.258], [3.229, 2.766, 22.146], [8.471, 9.578, 17.293], [7.011, 8.224, 18.972], [3.918, 7.286, 14.919], [5.321, 9.945, 17.856], [4.318, 3.524, 9.719], [6.691, 1.048, 14.909], [2.552, 3.418, 9.348], [5.52, 4.416, 10.636], [2.83, 5.921, 16.121], [1.235, 0.403, 17.856], [8.347, 8.497, 15.831], [1.353, 5.075, 15.364], [2.456, 10.217, 12.534], [7.103, 6.4, 17.8], [1.576, 6.941, 17.242], [6.79, 8.838, 13.053], [2.517, 1.107, 16.585], [7.739, 4.402, 17.994], [9.697, 4.002, 16.096], [1.256, 2.561, 16.386]]}, "structure_after_r2SCAN": {"cell_angstrom": [10.5, 10.5, 29.0], "elements": "Si O O O O Si O Si O O O O O O O O Si O O O O Si Si O Si Si Si Si O O O O O O O O O Si O O O Si Si O O O Si O Si Si Si Si O O Si O O O O O O O Si Si O O Si Si O Si O O Hf O O O Hf O O Hf O Hf Hf Hf O O O Hf Hf Hf O O O O O O O O O O O Hf O Hf Hf O O O Hf Hf O Hf O Hf O O O O O Hf Hf O O O O O Hf O O O O Hf Hf O Hf O O O O O O O Hf Hf O O O O O Nb Li Nb Li O Nb O O Li O Li Nb O O O", "tags": "11111001100110100000000001110111011111111100100110011011011010110000000121211111112121121212121212212222112111111121222221222111221221112222122211111111111111111111", "positions_angstrom": [[3.941, 10.491, 12.036], [6.557, 3.326, 11.573], [5.179, 10.534, 14.97], [4.859, 9.241, 12.484], [3.99, 0.117, 10.422], [8.188, 0.898, 6.967], [1.486, 5.811, 5.318], [1.011, 10.268, 11.768], [0.191, 7.154, 10.616], [5.612, 6.841, 7.315], [10.018, 4.666, 8.578], [9.087, 3.16, 11.435], [8.646, 7.286, 12.298], [2.063, 1.444, 7.938], [8.852, 9.111, 10.437], [3.98, 1.221, 5.99], [5.26, 0.381, 6.56], [0.76, 6.857, 7.634], [5.217, 0.581, 8.161], [10.128, 4.132, 6.071], [8.543, 2.496, 7.294], [6.962, 6.324, 8.113], [1.515, 7.2, 6.228], [6.756, 0.891, 6.155], [4.861, 9.972, 9.269], [1.613, 6.522, 11.132], [10.368, 2.299, 11.034], [3.746, 6.405, 18.643], [9.312, 0.175, 5.993], [2.759, 7.512, 11.609], [7.957, 4.914, 13.14], [1.344, 5.504, 12.36], [3.102, 7.544, 6.441], [0.155, 9.026, 12.321], [4.45, 1.418, 12.565], [5.221, 2.799, 14.549], [6.274, 9.426, 9.892], [1.545, 3.95, 12.68], [1.366, 10.28, 10.162], [10.457, 1.799, 9.463], [6.498, 5.57, 9.457], [3.887, 2.383, 13.76], [1.259, 4.335, 6.032], [4.125, 8.691, 8.576], [1.865, 5.572, 9.783], [7.865, 5.227, 7.248], [2.407, 1.551, 6.308], [8.571, 6.89, 14.896], [7.854, 6.497, 13.496], [0.943, 5.465, 8.455], [9.067, 4.085, 7.327], [7.745, 9.159, 9.269], [3.933, 7.906, 17.963], [0.387, 9.993, 7.857], [9.672, 8.117, 11.424], [7.8, 2.267, 13.642], [1.448, 0.438, 5.612], [0.036, 1.035, 12.012], [6.368, 7.148, 13.381], [7.754, 7.709, 8.546], [1.245, 3.175, 11.242], [8.077, 10.421, 8.312], [7.88, 3.41, 12.53], [0.417, 4.045, 15.311], [0.643, 8.482, 5.675], [5.111, 9.277, 6.236], [0.287, 9.986, 6.234], [4.492, 8.036, 7.119], [2.027, 2.975, 5.574], [0.948, 0.635, 8.859], [1.867, 4.512, 7.535], [0.448, 3.463, 13.771], [8.233, 10.25, 22.102], [6.379, 8.162, 16.166], [4.352, 10.243, 23.588], [6.904, 1.703, 16.56], [10.21, 1.027, 19.462], [5.796, 10.748, 20.056], [8.249, 3.547, 20.034], [8.668, 8.35, 19.363], [2.954, 5.228, 17.857], [0.934, 9.239, 17.232], [0.398, 1.489, 23.199], [10.182, 6.467, 16.498], [7.118, 1.501, 21.819], [8.13, 6.606, 20.066], [2.811, 1.62, 14.668], [5.65, 1.496, 23.213], [4.343, 7.354, 12.989], [2.99, 6.734, 22.108], [3.24, 10.313, 19.915], [1.544, 10.236, 23.627], [5.911, 2.671, 19.136], [4.353, 6.738, 23.59], [7.682, 10.084, 14.503], [1.545, 6.734, 23.627], [3.073, 3.636, 13.094], [6.798, 6.75, 23.641], [1.548, 3.235, 23.626], [8.75, 7.445, 17.53], [4.403, 4.994, 21.625], [0.401, 8.487, 23.204], [4.399, 1.491, 21.627], [0.4, 4.986, 23.202], [1.665, 4.66, 19.406], [10.156, 8.747, 15.801], [4.356, 3.246, 23.582], [2.766, 6.516, 19.955], [7.025, 0.687, 18.486], [4.921, 9.046, 19.566], [0.064, 5.35, 18.287], [4.221, 1.603, 19.516], [4.639, 5.626, 11.896], [9.192, 3.812, 18.234], [9.646, 1.501, 21.615], [3.033, 3.232, 19.995], [9.65, 8.495, 21.62], [4.403, 8.486, 21.63], [9.603, 10.25, 23.573], [5.649, 4.996, 23.215], [8.236, 6.75, 22.108], [8.883, 1.78, 18.231], [7.121, 8.498, 21.822], [6.798, 3.247, 23.635], [6.795, 10.247, 23.632], [8.423, 10.438, 19.957], [6.56, 4.576, 19.628], [2.626, 9.988, 16.336], [1.872, 1.486, 21.811], [9.604, 6.744, 23.581], [0.4, 3.02, 19.37], [8.234, 3.25, 22.104], [2.989, 10.237, 22.11], [0.022, 9.415, 19.01], [4.545, 9.072, 16.207], [5.271, 6.08, 19.043], [9.647, 4.998, 21.619], [1.876, 8.485, 21.818], [7.12, 5.003, 21.824], [1.872, 4.986, 21.813], [3.598, 2.086, 17.58], [9.606, 3.246, 23.575], [5.651, 8.494, 23.217], [2.988, 3.238, 22.104], [8.193, 9.973, 17.288], [6.739, 8.599, 18.972], [3.805, 7.587, 14.843], [5.138, 10.319, 17.769], [4.231, 3.612, 9.794], [6.532, 1.359, 14.877], [2.456, 3.515, 9.616], [5.436, 4.536, 10.673], [2.583, 6.325, 16.053], [0.948, 0.839, 17.718], [8.137, 8.842, 15.864], [1.08, 5.516, 15.246], [2.413, 10.313, 12.532], [6.835, 6.799, 17.753], [1.343, 7.347, 17.183], [6.657, 9.13, 13.148], [2.313, 1.494, 16.522], [7.492, 4.847, 17.951], [9.511, 4.333, 16.083], [1.224, 3.05, 16.281]]}, "run_times": ["melt and quench of 2 cells with the learned potential PET-MAD, 64 runs (164 atoms): 2,127 to 5,883 s each on 4 vCPUs (AMD EPYC, Intel Xeon).", "r²SCAN relaxation, 125 runs (164 atoms): 100 to 627 s each on 16 vCPUs (AMD EPYC, Intel Xeon).", "HSE06 single point, 4 runs (164 atoms): 667 to 823 s each on 16 vCPUs (AMD EPYC, Intel Xeon)."]}